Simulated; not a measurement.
{"formula": "ScPS4", "space_group": "P-1", "property": "surface energy and band edges", "of": {"face": "(0 1 1)", "termination": "S, with S at 0.52 Å and Sc at 0.68 Å beneath it as cut"}, "method": {"name": "r²SCAN+rVV10 on a slab, with HSE06 for the band edges that are marked so", "program": "dft", "known_error": "In our tests on ten faces, ionisation energies were on average 0.4 eV off in HSE06 and 0.8 in r²SCAN, and up to 1.1 and 1.7 too low (MgO), and seven faces' affinities 0.3 and 0.4 eV off on average, and up to 0.9 and 1.2; the surface energy is untested."}, "notes": ["The band edges are the crystal's own, and leave out the face's states in the gap.", "Layers, chains or molecules can stay where the learned potential left them, with forces under the limit, so the outer atoms' moves are unsure.", "The cut breaks 7.3 Sc–S (2.64 to 2.77 Å) bonds per nm², for the two new faces together.", "The slab is bare and stoichiometric. A learned potential (PET-OMat) chose its cut and starting positions, from which r²SCAN+rVV10 relaxed it, with its middle held. A reconstruction may have been missed.", "The remaining notes are on the crystal's structure and ground state.", "The gap in r²SCAN+rVV10 is typically 20 to 30% too narrow, by our tests."], "caution": "Some of these results are doubtful; see the notes after them.", "values": {"surface_energy_J_per_m2": 0.29, "ionisation_energy_eV": 6.62, "electron_affinity_eV": 4.64, "ionisation_energy_hse06_eV": 7.02, "electron_affinity_hse06_eV": 4.29, "gap_at_face_eV": 1.76, "filled_surface_states_above_valence_top_eV": 0.23, "tensile_surface_stress_averaged_over_directions_N_per_m": -0.2, "outer_atoms_move_out_from_slab_middle_A": {"S": -0.58}}, "structure": {"cell": {"a": 6.199, "b": 6.452, "c": 6.679, "alpha": 85.72, "beta": 88.61, "gamma": 81.59}, "sites": [["Sc", "2i", 0.2055, 0.1967, 0.0648], ["P", "2i", 0.3095, 0.7653, 0.8086], ["S", "2i", 0.0836, 0.0285, 0.745], ["S", "2i", 0.1162, 0.5366, 0.7827], ["S", "2i", 0.403, 0.7817, 0.0998], ["S", "2i", 0.4229, 0.2612, 0.3677]], "relaxed_in": "r²SCAN+rVV10", "starting_structure": "a calculated one from the Materials Project", "slab": {"atoms": 60, "thickness_A": 23.9, "surface_cell": {"a": 6.2, "b": 8.93, "gamma": 85.0}}}, "ground_state": {"method": "r²SCAN+rVV10", "program": "dft", "energy_above_hull_meV_per_atom": 0, "magnetic_order": "none"}, "notes_on_the_results": {"notes": ["Relaxing moves S atoms by up to 1.6 Å, so the values are of a face that has rearranged, and may no longer end as it was cut.", "Another cut of this face gives 0.21 J/m²."]}, "run_times": {"this_property": ["The learned potential PET-OMat, first guess at the structure, which DFT may not use (12 atoms): 9 s on 4 vCPUs (Intel Xeon).", "The learned potential PET-OMat, screening and relaxations of candidate slabs, 3 runs (at most 128 atoms): from 60 s (1 face) to 6.8 min (15 faces) on 16 vCPUs, summing to 9.0 min.", "r²SCAN+rVV10 relaxation in a fixed cell (24 atoms, 9 k-points, cell with vacuum, 5 steps): 28 s on 4 vCPUs (Intel Xeon 6975P-C).", "r²SCAN+rVV10 relaxation in a fixed cell, 7 runs (cell with vacuum): from 17 s (36 atoms, 9 k-points, 4 steps) to 28 s (36 atoms, 6 k-points, 7 steps) on 16 vCPUs (AMD EPYC), summing to 2.7 min.", "r²SCAN+rVV10 single point, 11 runs: from 10 s (36 atoms, 4 k-points, cell with vacuum) to 27 s (60 atoms, 12 k-points, cell with vacuum) on 16 vCPUs, summing to 3.2 min.", "r²SCAN+rVV10 single point, 4 runs: from 8 s (12 atoms, 4×4×4 k-mesh) to 20 s (24 atoms, 4 k-points, cell with vacuum) on 4 vCPUs, summing to 63 s.", "r²SCAN+rVV10 single point with band energies, 4 runs (bands at 20 k-points, cell with vacuum): from 27 s (36 atoms, 16 k-points) to 64 s (60 atoms, 12 k-points) on 16 vCPUs (AMD EPYC), summing to 2.8 min.", "r²SCAN+rVV10 single point with band energies, 2 runs (12 atoms, bands at 1 k-point): 9 s (36 k-points) and 11 s (48 k-points) on 4 vCPUs (AMD EPYC).", "HSE06 single point with band energies (12 atoms, 48 k-points, bands at 4 k-points): 21 s on 16 vCPUs (AMD EPYC).", "HSE06 single point, 4 runs (4 k-points, cell with vacuum): from 3.0 min (24 atoms) to 9.6 min (36 atoms) on 16 vCPUs (AMD EPYC), summing to 24 min.", "Together these used 11 vCPU-hours.", "These runs were for 4 cuts of its faces together."]}}